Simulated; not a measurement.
{"formula": "C20H13ClO2S", "space_group": "P-1", "property": "Bader charges", "method": {"name": "r²SCAN+rVV10, with Bader's analysis of the density", "program": "our DFT code", "known_error": "In our tests on over 100 crystals, our DFT code's and VASP's mean charges of an element differed by 0.01 e in the median, and by about 0.3 e at most, in perchlorates, where our DFT code's match a calculation with all the electrons."}, "notes": ["Sites are numbered by element in the order of the structure's list, and are given only where an element's atoms differ by 0.05 e or more.", "A Bader charge is not an oxidation state: in a salt it's usually smaller, and in an alloy it also counts how the atoms share the space.", "Our own script averages the atoms' charges, and gives any maximum of the density on a bond between two like atoms of a non-metal or metalloid to those atoms.", "The remaining notes are on the crystal's structure and ground state.", "In a crystal of molecules, the gap in r²SCAN+rVV10 was typically 35 to 45% narrower than by G₀W₀ in our tests."], "values": {"mean_charges_e": {"C": 0.02, "H": 0.07, "O": -1.24, "S": 1.41, "Cl": -0.26}, "charges_of_unlike_sites_e": {"C1": -0.03, "C2": 0.47, "C3": -0.22, "C4": -0.17, "C5": -0.03, "C6": 0.47, "C7": 0.01, "C8": -0.04, "C9": 0.01, "C10": 0.03, "C11": -0.04, "C12": -0.02, "C13": -0.01, "C14": -0.03, "C15": 0.04, "C16": 0.02, "C17": -0.03, "C18": 0.04, "C19": -0.03, "C20": -0.03, "O1": -1.15, "O2": -1.33}, "mean_basin_volumes_Å3": {"C": 10.8, "H": 6.4, "O": 16.4, "S": 15.0, "Cl": 30.5}}, "structure": {"cell": {"a": 8.154, "b": 9.145, "c": 11.118, "alpha": 74.53, "beta": 84.31, "gamma": 70.95}, "sites": [["C", "2i", -0.009, 0.4919, 0.1948], ["C", "2i", 0.0268, 0.0554, 0.6896], ["C", "2i", 0.0575, 0.4301, 0.7099], ["C", "2i", 0.0737, 0.805, 0.2804], ["C", "2i", 0.1375, 0.5326, 0.8636], ["C", "2i", 0.1087, 0.0161, 0.1338], ["C", "2i", 0.1476, 0.0171, 0.5894], ["C", "2i", 0.162, 0.1347, 0.4822], ["C", "2i", 0.1617, 0.8488, 0.1649], ["C", "2i", 0.17, 0.1069, 0.0306], ["C", "2i", 0.229, 0.3815, 0.6686], ["C", "2i", 0.2522, 0.8587, 0.5984], ["C", "2i", 0.2793, 0.0955, 0.3882], ["C", "2i", 0.3098, 0.481, 0.8257], ["C", "2i", 0.2785, 0.7666, 0.0862], ["C", "2i", 0.2887, 0.0249, 0.954], ["C", "2i", 0.3558, 0.407, 0.7275], ["C", "2i", 0.3394, 0.8581, 0.9824], ["C", "2i", 0.3697, 0.8202, 0.5039], ["C", "2i", 0.3842, 0.9387, 0.3985], ["H", "2i", 0.0793, 0.2571, 0.4707], ["H", "2i", 0.1039, 0.5934, 0.9382], ["H", "2i", 0.1268, 0.4511, 0.1682], ["H", "2i", 0.1304, 0.2359, 1.0097], ["H", "2i", 0.2628, 0.3251, 0.5913], ["H", "2i", 0.2418, 0.7664, 0.6801], ["H", "2i", 0.289, 0.1886, 0.3068], ["H", "2i", 0.3211, 0.6378, 0.1067], ["H", "2i", 0.3427, 0.0899, 0.8726], ["H", "2i", 0.4078, 0.5028, 0.8707], ["H", "2i", 0.4517, 0.6973, 0.5148], ["H", "2i", 0.477, 0.91, 0.3247], ["H", "2i", 0.49, 0.373, 0.6962], ["O", "2i", -0.0072, 0.0733, 0.22], ["O", "2i", 0.2772, 0.5069, 0.3295], ["S", "2i", 0.1042, 0.605, 0.3674], ["Cl", "2i", 0.5119, 0.2375, 0.1175]], "relaxed_in": "r²SCAN+rVV10", "starting_structure": "a measured one from the Crystallography Open Database"}, "ground_state": {"method": "r²SCAN+rVV10", "program": "our DFT code", "energy_above_hull_meV_per_atom": 246, "magnetic_order": "none"}, "notes_on_the_results": {"notes": ["The remaining notes are on the crystal's structure and ground state.", "Its volume ends 6% smaller than in the measured structure from which it began. The calculation leaves out thermal and zero-point expansion."]}, "run_times": {"this_property": ["Our DFT code, r²SCAN+rVV10 single point with Bader charges (74 atoms, 60 k-points): 65 s on 16 vCPUs (Intel Xeon)."]}}